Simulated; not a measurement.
{"formula": "SrCa2Rh", "space_group": "Cmcm", "property": "plasma frequency and Fermi velocity", "method": {"name": "r²SCAN", "program": "The DFT code and BoltzTraP2 26.3.1", "known_error": "In our tests on 28 metals, its plasma frequencies missed the measured ones by 13% in the median and were mostly too high, most of all in the magnets Fe and FeSn, at 1.7 and 2.6 times the measured."}, "notes": ["BoltzTraP2 interpolated the bands from 396 irreducible k-points. The sums over the Fermi surface are at 300 K, without spin–orbit coupling. The plasma frequency is Drude's, unscreened. All electrons are taken to have one mean free path λ, which isn't calculated. Correlations that make electrons heavier are left out."], "structure": {"cell": {"a": 4.187, "b": 12.84, "c": 9.555}, "sites": [["Sr", "4c", 0, 0.0776, 0.25], ["Ca", "8f", 0, 0.3441, 0.0709], ["Rh", "4c", 0, 0.753, 0.25]], "relaxed_in": "r²SCAN", "starting_structure": "a calculated one from the Alexandria database"}, "values": {"plasma_frequency_eV": 2.99, "rms_fermi_velocity_1e5_m_per_s": 4.35, "resistivity_times_mean_free_path_1e-16_ohm_m2": 24.9, "lowest_plasma_frequency_eV": 2.87, "highest_plasma_frequency_eV": 3.14, "resistivity_times_mean_free_path_along_best_axis_1e-16_ohm_m2": 23.0, "resistivity_times_mean_free_path_along_worst_axis_1e-16_ohm_m2": 27.2}, "ground_state": {"method": "r²SCAN", "program": "dft", "energy_above_hull_meV_per_atom": 26, "magnetic_order": "none"}, "notes_on_the_results": {"notes": ["The plasma frequency is 3.14 eV along b, 2.97 along a and 2.87 along c, with a root mean square of 2.99. On their own k-mesh, these sums have 0.58 states per eV and atom at the Fermi level.", "The resistivity times λ is 23.0 × 10⁻¹⁶ Ω m² along b, 24.7 along a and 27.2 along c, with a harmonic mean of 24.9."]}, "run_times": {"this_property": ["r²SCAN single point with band energies (8 atoms, 160 k-points, bands at 66 k-points): 18 s on 4 vCPUs (AMD EPYC).", "r²SCAN single point with band energies, 4 runs (8 atoms, 160 k-points): from 8 s (bands at 168 k-points) to 17 s (bands at 396 k-points) on 16 vCPUs, summing to 42 s.", "BoltzTraP2, band interpolation and Boltzmann transport, 3 runs (8 atoms, 4 bands): from 2 s (66 irreducible k-points) to 2 s (396 irreducible k-points) on 4 vCPUs (AMD EPYC), summing to 6 s.", "Together these used 13 vCPU-minutes."]}}